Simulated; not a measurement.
{"formula": "La2Au2Sb", "space_group": "P4/mbm", "property": "Bader charges", "method": {"name": "r²SCAN+rVV10, with Bader's analysis of the density", "program": "our DFT code", "known_error": "In our tests on over 100 crystals, our DFT code's and VASP's mean charges of an element differed by 0.01 e in the median, and by about 0.3 e at most, in perchlorates, where our DFT code's match a calculation with all the electrons."}, "notes": ["A Bader charge is not an oxidation state: in a salt it's usually smaller, and in an alloy it also counts how the atoms share the space.", "Our own script averages the atoms' charges, and gives any maximum of the density on a bond between two like atoms of a non-metal or metalloid to those atoms.", "Electrons between the atoms, as in an electride, count as an atom's unless the density has a maximum there.", "The values leave out spin–orbit coupling."], "values": {"mean_charges_e": {"La": 1.57, "Au": -1.19, "Sb": -0.77}, "mean_basin_volumes_Å3": {"La": 22.3, "Au": 27.1, "Sb": 33.5}}, "structure": {"cell": {"a": 7.947, "c": 4.184}, "sites": [["La", "4g", 0.1762, 0.6762, 0], ["Au", "4h", 0.3762, 0.8762, 0.5], ["Sb", "2b", 0, 0, 0.5]], "relaxed_in": "r²SCAN+rVV10", "starting_structure": "a calculated one from the Alexandria database"}, "ground_state": {"method": "r²SCAN+rVV10", "program": "our DFT code", "energy_above_hull_meV_per_atom": 129, "magnetic_order": "none"}, "run_times": {"this_property": ["Our DFT code, r²SCAN+rVV10 single point with Bader charges (10 atoms, 350 k-points): 61 s on 4 vCPUs (Intel Xeon)."]}}